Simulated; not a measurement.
{"formula": "Li5Ni3Co2O10", "space_group": "P-1", "property": "electric field gradients and quadrupole couplings", "method": {"name": "r²SCAN+U (U = 2.4 eV on Ni and 2.3 eV on Co)", "program": "our DFT code", "known_error": "In our tests on 74 crystals, none a known magnet or with a U, 83 quadrupole couplings lay typically 10% from the measured ones, but small ones can be far off, and in four salts with nearly degenerate d orbitals Fe's Mössbauer splittings were mostly 1.6 to 3 times too large."}, "notes": ["The gradients are for atoms at rest. Vzz is the tensor's principal value of largest size. A coupling is the size of eQVzz/h, for the isotope's tabulated quadrupole moment Q (Stone, IAEA, INDC(NDS)-0833, 2021). A site's number counts its element's sites in the structure's order.", "The gradients are those of the magnetic state, whose order, uneven filling of the orbitals or slight distortion can give a site a gradient or an asymmetry that the structure's symmetry forbids. Where it makes a site's atoms differ, the largest is given. An NQR line leaves out the hyperfine field of that order, which would split it.", "The remaining notes are on the crystal's structure and ground state.", "In our tests on oxides, the gap in r²SCAN with a U missed measured ones by 0.5 eV on average, and was about as often too wide as too narrow.", "r²SCAN+U can choose the wrong magnetic order, or give one to a crystal that really has none."], "caution": "Some of these results are doubtful; see the notes after them.", "values": {"sites": {"Li1": {"Vzz_1e21_V_per_m2": 0.173, "asymmetry": 0.36, "isotope": "7Li", "quadrupole_coupling_size_MHz": 0.168, "highest_NQR_line_MHz": 0.086}, "Li2": {"Vzz_1e21_V_per_m2": 0.118, "asymmetry": 0.99, "isotope": "7Li", "quadrupole_coupling_size_MHz": 0.114, "highest_NQR_line_MHz": 0.066}, "Li3": {"Vzz_1e21_V_per_m2": -0.055, "asymmetry": 0.75, "isotope": "7Li", "quadrupole_coupling_size_MHz": 0.053, "highest_NQR_line_MHz": 0.029}, "Ni1": {"Vzz_1e21_V_per_m2": -4.58, "asymmetry": 0.81, "isotope": "61Ni", "quadrupole_coupling_size_MHz": 17.9, "highest_NQR_line_MHz": 9.91}, "Ni2": {"Vzz_1e21_V_per_m2": 2.62, "asymmetry": 0.53, "isotope": "61Ni", "quadrupole_coupling_size_MHz": 10.3, "highest_NQR_line_MHz": 5.36}, "Co": {"Vzz_1e21_V_per_m2": -16.2, "asymmetry": 0.19, "Vzz_axis": "towards a neighbouring O", "isotope": "59Co", "quadrupole_coupling_size_MHz": 165, "highest_NQR_line_MHz": 35.1}, "O1": {"Vzz_1e21_V_per_m2": 9.48, "asymmetry": 0.45, "isotope": "17O", "quadrupole_coupling_size_MHz": 5.87, "highest_NQR_line_MHz": 1.7}, "O2": {"Vzz_1e21_V_per_m2": -7.23, "asymmetry": 0.57, "isotope": "17O", "quadrupole_coupling_size_MHz": 4.48, "highest_NQR_line_MHz": 1.27}, "O3": {"Vzz_1e21_V_per_m2": -5.06, "asymmetry": 0.75, "isotope": "17O", "quadrupole_coupling_size_MHz": 3.13, "highest_NQR_line_MHz": 0.863}, "O4": {"Vzz_1e21_V_per_m2": -10.1, "asymmetry": 0.43, "isotope": "17O", "quadrupole_coupling_size_MHz": 6.24, "highest_NQR_line_MHz": 1.81}, "O5": {"Vzz_1e21_V_per_m2": 8.33, "asymmetry": 0.38, "isotope": "17O", "quadrupole_coupling_size_MHz": 5.16, "highest_NQR_line_MHz": 1.51}}}, "structure": {"cell": {"a": 4.974, "b": 4.981, "c": 7.533, "alpha": 109.06, "beta": 101.3, "gamma": 100.72}, "sites": [["Li", "1a", 0, 0, 0], ["Li", "2i", 0.1135, 0.2137, 0.7151], ["Li", "2i", 0.2892, 0.5958, 0.0948], ["Ni", "1f", 0.5, 0, 0.5], ["Ni", "2i", 0.1939, 0.3941, 0.3966], ["Co", "2i", 0.3999, 0.8077, 0.8062], ["O", "2i", 0.0752, 0.6167, 0.8426], ["O", "2i", 0.1763, 0.8098, 0.566], ["O", "2i", 0.284, 0.0098, 0.2621], ["O", "2i", 0.3696, 0.1727, 0.9551], ["O", "2i", 0.4489, 0.4317, 0.6578]], "relaxed_in": "r²SCAN+U (U = 2.4 eV on Ni and 2.3 eV on Co)", "starting_structure": "a calculated one from the Materials Project"}, "ground_state": {"method": "r²SCAN+U", "program": "our DFT code", "energy_above_hull_meV_per_atom": 43, "magnetic_order": "antiferromagnetic"}, "notes_on_the_results": {"notes": ["By Löwdin's projections, Co's d orbitals hold 7.10 electrons, and dxy + dx²−y² − (dxz + dyz)/2 − dz² is −0.57, with z along the axis of Vzz. These counts move charge from anions to cations, so they compare only between sites with like neighbours, and to about 0.03 electron. A positive imbalance makes Vzz more positive, but uneven p orbitals, which aren't counted, often outweigh it.", "The gradient at Ni1 and Ni2 is less sure than the known error says. In our repeats of gradients over 0.3 × 10²¹ V/m² that passed our other checks, our DFT code's and VASP's sizes differed by over a quarter at 17 of 48 sites of Ni and 12 of 44 of Ir, against 4% of all others.", "Where the asymmetry is near 1, Vzz's sign and axis say little.", "The remaining notes are on the crystal's structure and ground state.", "The crystal's relaxation began in space group P1 with 20 atoms in the primitive cell, and ended within 0.03 Å of the higher symmetry of space group P-1.", "Another structure of this formula, one from the Materials Project in space group P2/m, lies 32 meV per atom below the crystal.", "The electrons with a U may settle in several states, and this is the lowest that a search found in this cell."]}, "run_times": {"this_property": ["Our DFT code, r²SCAN+U single point with electric field gradients (40 atoms, 140 k-points, spin-polarised): 2.0 min on 16 vCPUs (Intel Xeon).", "Our DFT code, r²SCAN+U single point (40 atoms, 140 k-points, spin-polarised): 75 s on 16 vCPUs (AMD EPYC).", "Together these used 53 vCPU-minutes."]}}